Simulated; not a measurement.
{"formula": "Ce2Rh6P", "space_group": "Fm-3m", "property": "orbital make-up of the electronic states", "method": {"name": "r²SCAN, with Löwdin's projections of the states", "program": "our DFT code", "known_error": "In our tests on 61 crystals, our DFT code and VASP agreed within 0.05 eV on a centre and 1 point on a share nine times in ten, but another choice of orbitals often changes a share by 10 to 60% of itself, and typically moves a centre by 0.1 eV, or by 0.3 for an early metal's d and 0.7 for a metal's p."}, "notes": ["Our DFT code projects the states on free atoms' orbitals, made orthogonal by Löwdin's method, and our own script averages over energy, so counts and shares are approximate.", "A shell's centre is the mean energy of the middle 80% of its filled states, over all its element's atoms, and its marks are the means around their 10% and 90% points. Its count includes its share of the bonds, so a formally empty shell has one too.", "Energies are from the Fermi level, and states are counted down to −12 eV, or −17 for Ce 5d and P 3p. A shell may have gaps between its marks, so its centre is a mean and needn't be a level. Weight in a distant band can pull a mark far out, and the centre too.", "Densities of states are of both spins, and are converged to about 5%, except beside narrow peaks and in dips. Those at the Fermi level are averaged over about 0.1 eV, so beside a steep edge they take in its tail.", "The rest of the states lies in shells that aren't named, such as most elements' outer s, or in no orbital, as between the atoms. Most metals' empty p shells aren't projected on, so their neighbours' counts and shares take in part of that weight.", "The d shell of Ce is wide enough to take in part of the neighbours' states, so its weight in the filled states and at the Fermi level can be too high.", "These states are calculated without spin–orbit coupling, which would split Ce 4f.", "The remaining notes are on the crystal's structure and ground state.", "r²SCAN leaves the 4f electron of trivalent Ce at the Fermi level, which can make an insulator a metal. A partly filled 4f shell has several states in r²SCAN, and a calculation can end in one that is up to 0.1 eV per atom above the lowest."], "values": {"filled_shells": {"Ce 5d": {"electrons_per_atom": 2.4, "centre_eV": -2.88, "lower_mark_eV": -4.9, "upper_mark_eV": -0.9}, "Ce 4f": {"electrons_per_atom": 1.0, "centre_eV": -1.54, "lower_mark_eV": -3.4, "upper_mark_eV": -0.2}, "Rh 4d": {"electrons_per_atom": 8.2, "centre_eV": -2.59, "lower_mark_eV": -4.6, "upper_mark_eV": -0.9}, "P 3p": {"electrons_per_atom": 3.2, "centre_eV": -5.8, "lower_mark_eV": -6.7, "upper_mark_eV": -2.0}}, "states_at_the_fermi_level_per_eV_per_atom": 0.66, "mean_states_per_eV_per_atom_in_ranges_from_the_fermi_level": {"−1.5 to 0 eV": 0.87, "−0.3 to 0 eV": 0.87, "0 to 0.3 eV": 0.51, "0 to 1.5 eV": 2.27}, "shares_at_the_fermi_level_percent": {"Rh 4d": 76, "Ce 4f": 14, "Ce 5d": 3, "P 3p": 2, "the rest": 5}, "states_at_the_fermi_level_per_eV_per_atom_of_its_element": {"Ce 5d": 0.1, "Ce 4f": 0.4, "Rh 4d": 0.75, "P 3p": 0.099}}, "structure": {"cell": {"a": 8.408}, "sites": [["Ce", "8c", 0.25, 0.25, 0.25], ["Rh", "24e", 0.2655, 0, 0], ["P", "4a", 0, 0, 0]], "relaxed_in": "r²SCAN", "starting_structure": "a calculated one from the Alexandria database"}, "ground_state": {"method": "r²SCAN", "program": "our DFT code", "energy_above_hull_meV_per_atom": 0, "magnetic_order": "none"}, "notes_on_the_results": {"notes": ["Within 1.5 eV of the Fermi level the density of states, per eV and atom and averaged over about 0.1 eV, is highest (9.36) at +0.60 eV. It stays above half of that from +0.43 to +0.72 eV. Within 1.5 eV of the Fermi level it is lowest (0.11) at +1.10 eV."]}, "run_times": {"this_property": ["Our DFT code, r²SCAN single point with density of states (9 atoms, 8×8×8 k-mesh, 14×14×14 k-mesh for the density of states): 72 s on 4 vCPUs (Intel Xeon)."]}}